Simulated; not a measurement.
{"formula": "MgP2", "space_group": "P4_32_12", "property": "Pockels effect", "method": {"name": "r²SCAN perturbation theory for χ⁽²⁾, the Raman tensors, the Born charges and the vibrations at Γ, in a clamped cell at 0 K and at low optical frequency", "program": "The DFT code, with our own scripts for combining those by Veithen, Gonze and Ghosez's formula", "known_error": "In our tests on ten bulk crystals with gaps over 1.5 eV in r²SCAN, a main entry was typically 16% from the measured one and 0.6 to 1.3 times it, but three or four times off against films of AlN and GaN, and other entries were rougher."}, "notes": ["r is in Voigt's notation, with x, y and z along a, b and c. Symmetry gives the entries that aren't listed, and all change sign in the inverted crystal.", "Each largest value is over all polarisations of the light and directions of the field. The field's sense, which isn't given, is the one that makes r positive, and its parts' signs follow that.", "A field E changes the refractive index n by −n³rE/2.", "The remaining notes are on the crystal's structure and ground state.", "The gap in r²SCAN is typically 20 to 30% too narrow, by our tests."], "structure": {"cell": {"a": 5.31, "c": 19.639}, "sites": [["Mg", "8b", 0.1256, 0.3535, 0.1991], ["P", "8b", 0.0191, 0.0225, 0.6272], ["P", "8b", 0.196, 0.7199, 0.436]], "relaxed_in": "r²SCAN", "starting_structure": "a guess, made by putting other elements into another crystal's structure, and relaxing or resizing it with learned potentials"}, "values": {"largest_r_pm_per_V": 0.06, "largest_n3r_pm_per_V": 1.1, "largest_n3r_over_the_permittivity_along_the_field_pm_per_V": 0.12, "of_the_largest_r": {"light_polarised": "at θ = 45° from z, at any φ", "field": "at θ = 90° from z and at the light's φ plus 90°", "electrons_part_pm_per_V": 0.0, "ions_part_pm_per_V": 0.06, "clamped_permittivity_along_the_field": 8.84, "vibrations_that_give_most": [{"frequency_cm-1": 131, "part_pm_per_V": -0.06, "kinetic_energy": "76% on P and 24% on Mg"}, {"frequency_cm-1": 311, "part_pm_per_V": -0.05, "kinetic_energy": "59% on P and 41% on Mg"}, {"frequency_cm-1": 286, "part_pm_per_V": 0.04, "kinetic_energy": "59% on P and 41% on Mg"}]}, "r_pm_per_V": {"r41": 0.06}, "electrons_parts_pm_per_V": {"r41": 0.0}, "ions_parts_pm_per_V": {"r41": 0.06}, "refractive_indices_for_light_polarised": {"across c": 2.685, "along c": 2.492}}, "ground_state": {"method": "r²SCAN", "program": "dft", "energy_above_hull_meV_per_atom": 60, "magnetic_order": "none"}, "notes_on_the_results": {"notes": ["The electrons' response keeps r²SCAN's own gap, which is about 1.7 eV on its k-mesh, though a mesh can miss the band edges. The cell is clamped, as above its acoustic resonances, so the part that a piezoelectric strain adds is left out.", "The product n³r is largest for about the same light and field as r.", "The ratio of n³r to the clamped permittivity along the field is largest for about the same light and field as r."]}, "run_times": {"this_property": ["r²SCAN DFPT Raman tensors and χ⁽²⁾ with their ground state (24 atoms, 18 k-points, 50-point k-mesh for the density and further k-points of its own for the field's response): 2.2 min on 16 vCPUs (AMD EPYC).", "r²SCAN DFPT Γ-point phonons, permittivity and Born charges with their ground state (24 atoms, 32 k-points, further k-points of its own for the field's response): 2.0 min on 16 vCPUs (AMD EPYC).", "Together these used 66 vCPU-minutes."]}}